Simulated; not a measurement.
{"formula": "CaMn(SO4)2", "space_group": "P-3m1", "property": "altermagnetism and spin splitting", "method": {"name": "r²SCAN+U (U = 1.7 eV on Mn)", "program": "dft", "known_error": "Its classing of a given order agreed with a second analysis for all 137 antiferromagnets in our tests, so it is as sure as the calculated order and structure."}, "notes": ["These values belong to the calculated collinear order, which may well not be the real one, and another order would have others.", "The remaining notes are on the crystal's structure and ground state.", "In our tests on oxides of divalent Mn or Ni, the gap in r²SCAN with a U was mostly too narrow, by up to 1.8 eV.", "r²SCAN+U can choose the wrong magnetic order, or give one to a crystal that really has none."], "structure": {"cell": {"a": 5.148, "c": 6.804}, "sites": [["Ca", "1a", 0, 0, 0], ["Mn", "1b", 0, 0, 0.5], ["S", "2d", "1/3", "2/3", 0.2119], ["O", "2d", "1/3", "2/3", -0.0033], ["O", "6i", 0.1764, 0.8236, 0.2835]], "relaxed_in": "r²SCAN+U (U = 1.7 eV on Mn)", "starting_structure": "a calculated one from the Alexandria database"}, "values": {"is_altermagnet": false, "largest_spin_moment_within_a_sphere_μB": 4.29}, "ground_state": {"method": "r²SCAN+U", "program": "dft", "energy_above_hull_meV_per_atom": 51, "magnetic_order": "antiferromagnetic"}, "notes_on_the_results": {"notes": ["In the calculated order, spins are opposed in 2/3 of the Mn–Mn pairs at 5.15 Å and in none at 6.80 Å. The real crystal's pattern can be another.", "It isn't an altermagnet, since a translation takes one spin's atoms to the other's, which makes the two spins' bands the same at every k-point. None of the orders that were searched is one."]}}